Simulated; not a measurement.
{"formula": "Rb2YPuSe4", "space_group": "P2/m", "property": "relaxed structure and formation energy", "method": {"name": "r²SCAN+rVV10", "program": "dft", "known_error": "On compounds of Pa to Cm in our tests, with or without rVV10, it missed over 50 measured formation enthalpies by 0.07 to 0.08 eV per atom and 147 volumes by 2.2% on average."}, "notes": ["A learned potential took the relaxation's first steps, and DFT finished it. No distortion of lower symmetry was looked for, except any that an order of spins or orbitals brings, so the crystal may be unstable against one.", "The values with spin–orbit coupling rest on a further run, with no atom moved and the spins started along c. All the others leave it out. With Pa to Cm we haven't tested the coupling's effect on the formation energy against measurement, and it can differ much between functionals and between programs.", "The hull is built from a list of measured and predicted phases of these elements, in the same method. Most of those were relaxed by a learned potential and then loosely by DFT, which in a few left the potential's cell as it was.", "In our tests the cohesive energies of 22 transition metals missed by 0.4 eV per atom on average, and a compound carries its elements' errors in proportion.", "In our tests the cohesive energies of Th to Cm missed by up to 1 eV per atom.", "The density takes Pu's mass number as 244.", "A label such as Rb1 counts that element's sites, in the structure's order.", "The formation energy is relative to bcc Rb, hcp Y (ferromagnetic in r²SCAN+rVV10, unlike the real metal; the moments lower that metal by about 40 meV per Y atom), distorted δ-Pu (not its usual form, antiferromagnetic in r²SCAN+rVV10, unlike the real metal) and trigonal Se.", "Our list of phases has no other structure of this formula, so none was compared.", "A partly filled 5f shell has several states in r²SCAN, and a calculation can end in one that is up to 0.1 eV per atom above the lowest, with another gap and another ranking of the magnetic orders.", "The moments on plutonium are the spins alone, without the orbital moment, which opposes the spin and is usually as large or larger. The real moments on plutonium, and their order, may be quite different, or they may vanish. With five 5f electrons plutonium's real moment is about 1 μB at most, and with six it is zero, so a larger spin here doesn't mean a larger real moment.", "Plutonium has no stable isotope, so this crystal is radioactive.", "r²SCAN+rVV10 can choose the wrong magnetic order, or give one to a crystal that really has none."], "caution": "Some of these results are doubtful; see the notes after them.", "values": {"formation_energy_eV_per_atom": -1.931, "energy_above_hull_meV_per_atom": 1, "cohesive_energy_eV_per_atom": 4.5, "band_gap_eV": 0.63, "gap_is_direct": false, "least_direct_gap_eV": 0.84, "density_g_per_cm3": 5.5, "volume_Å3_per_atom": 30.97, "magnetic_order": "ferromagnetic", "kind_of_order_is_decided_in_this_method": false, "net_moment_μB_per_formula_unit": 5.0, "formation_energy_with_spin_orbit_eV_per_atom": -1.92, "band_gap_with_spin_orbit_eV": 0.64, "dimensions_of_bonding": 3, "is_polar": false, "nearest_neighbours_Å": {"Y–Se": 2.88, "Pu–Se": 2.93, "Rb–Se": 3.39}, "neighbours": {"Rb1": "6 Se (2 at 3.39 and 4 at 3.41 Å) [RbSe₆ octahedron, angles 76 to 104°]", "Rb2": "6 Se (4 at 3.43 and 2 at 3.44 Å) [RbSe₆ octahedron, angles 77 to 103°]", "Y": "6 Se (2 at 2.88 and 4 at 2.90 Å) [YSe₆ octahedron, angles 85 to 95°]", "Pu": "6 Se (4 at 2.93 and 2 at 2.94 Å) [PuSe₆ octahedron, angles 85 to 95°]", "Se1": "2 Y at 2.90 Å, 1 Pu at 2.94 Å and 3 Rb (1 at 3.39 and 2 at 3.43 Å)", "Se2": "1 Y at 2.88 Å, 2 Pu at 2.93 Å and 3 Rb (2 at 3.41 and 1 at 3.44 Å)"}, "lowest_mixture_of_other_formulas": [{"formula": "RbPuSe2", "space_group": "R-3m", "share_of_atoms": 0.5, "formation_energy_eV_per_atom": -1.82, "structure_is_by_analogy": true}, {"formula": "RbYSe2", "space_group": "R-3m", "share_of_atoms": 0.5, "formation_energy_eV_per_atom": -2.043, "structure_is_by_analogy": true}], "energy_above_that_mixture_meV_per_atom": 1}, "structure": {"cell": {"a": 7.361, "b": 4.277, "c": 8.246, "beta": 107.38}, "sites": [["Rb", "1a", 0, 0, 0], ["Rb", "1e", 0.5, 0.5, 0], ["Y", "1f", 0, 0.5, 0.5], ["Pu", "1g", 0.5, 0, 0.5], ["Se", "2m", 0.2282, 0, 0.6981], ["Se", "2n", 0.2623, 0.5, 0.3009]], "relaxed_in": "r²SCAN+rVV10", "before_relaxation": {"source": "a calculated one from the Alexandria database", "space_group": "P2/m", "cell": {"a": 7.439, "b": 4.287, "c": 8.347, "beta": 107.27}, "sites": [["Rb", "1a", 0, 0, 0], ["Rb", "1e", 0.5, 0.5, 0], ["Y", "1f", 0, 0.5, 0.5], ["Pu", "1g", 0.5, 0, 0.5], ["Se", "2m", 0.2282, 0, 0.6962], ["Se", "2n", 0.266, 0.5, 0.3053]]}}, "notes_on_the_results": {"notes": ["The lowest orders that were compared lie within 1 meV per magnetic atom of each other, so in this method the crystal would order only below about 10 K, if at all, unless other pairs of spins couple more strongly.", "Through its 6 Se, Y shares edges with 2 Y and 4 Pu. Through its 6 Se, Pu shares edges with 4 Y and 2 Pu. That count leaves out Rb.", "The magnetic order is undecided, since the lowest states are too close to rank with confidence.", "The gap depends on the order: in r²SCAN+rVV10 and on the same k-points, another state, with opposed spins and no net moment, has a gap that is 0.35 eV wider.", "The band gap is indirect, from Γ to the zone-boundary point k = (0.5, 0.5, 0). Both edges of the gap belong to the majority spin. The least direct gap within one spin lies at the zone-boundary point k = (0.5, 0.5, −0.5). r²SCAN puts the filled 5f levels of plutonium too high and the empty ones too low, so the real gap may be much wider than r²SCAN's. Here k is in the reciprocal axes of the conventional cell."]}, "run_times": {"relaxation_and_ground_state": ["The learned potential PET-OMat, first guess at the structure, which DFT may not use (8 atoms): 11 s on 4 vCPUs (Intel Xeon).", "r²SCAN+rVV10 single point, 6 runs (8 atoms, spin-polarised): from 46 s (48 k-points, light settings) to 2.0 min (36 k-points) on 4 vCPUs (Intel Xeon), summing to 7.0 min.", "r²SCAN+rVV10 single point, 11 runs (spin-polarised): from 14 s (16 atoms, 24 k-points, light settings) to 90 s (8 atoms, 168 k-points) on 16 vCPUs, summing to 8.6 min.", "r²SCAN+rVV10 relaxation, 2 runs (spin-polarised): 86 s (16 atoms, 48 k-points, 2 steps) and 99 s (8 atoms, 80 k-points, 6 steps) on 16 vCPUs (Intel Xeon).", "r²SCAN+rVV10 single point with band energies, 2 runs (8 atoms, 168 k-points, spin-polarised): 42 s (bands at 164 k-points) and 69 s (bands at 41 k-points) on 16 vCPUs.", "r²SCAN+rVV10 single point with band energies (8 atoms, 50 k-points, bands at 15 k-points, spin-polarised): 2.6 min on 4 vCPUs (Intel Xeon).", "r²SCAN+rVV10+SOC single point with band energies (8 atoms, 50 k-points, bands at 15 k-points): 2.2 min on 16 vCPUs (Intel Xeon).", "Together these used 4.8 vCPU-hours."]}}